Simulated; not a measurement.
{"formula": "LaMnRuGe2", "space_group": "I-4m2", "property": "band gap", "method": {"name": "HSE06, without phonons or spin–orbit coupling", "program": "dft", "known_error": "In our tests HSE06 closed several narrow gaps, of up to 0.3 eV, and an optical one of 0.75 eV. A zero can also be false where the real crystal has a lower symmetry."}, "notes": ["The remaining notes are on the crystal's structure and ground state.", "r²SCAN can give a metal moments that are too large, or that the real one lacks, and can choose the wrong order."], "structure": {"cell": {"a": 4.141, "c": 10.987}, "sites": [["La", "2a", 0, 0, 0], ["Mn", "2c", 0, 0.5, 0.25], ["Ru", "2d", 0, 0.5, 0.75], ["Ge", "4e", 0, 0, 0.3752]], "relaxed_in": "r²SCAN", "starting_structure": "a calculated one from the Open Quantum Materials Database"}, "values": {"band_gap_eV": 0.0}, "ground_state": {"method": "r²SCAN", "program": "dft", "energy_above_hull_meV_per_atom": 17, "band_gap_eV": 0.0, "magnetic_order": "ferromagnetic"}, "notes_on_the_results": {"notes": ["Neither spin has a gap at the Fermi level in HSE06."]}, "run_times": {"this_property": ["HSE06 single point with band energies (5 atoms, 147 k-points, bands at 10 k-points, spin-polarised): 3.6 min on 16 vCPUs (AMD EPYC).", "HSE06 single point (5 atoms, 147 k-points, spin-polarised): 53 s on 16 vCPUs (AMD EPYC).", "Together these used 72 vCPU-minutes."]}}